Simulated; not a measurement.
{"formula": "AgNbS3", "space_group": "P-1", "property": "refractive index and optical absorption", "method": {"name": "r²SCAN+rVV10 by independent particles, moved to HSE06's gap, without excitons, local fields, phonons or spin–orbit coupling", "program": "dft", "known_error": "In our tests on 54 crystals with direct gaps over 1.2 eV, it missed the refractive index measured below the gap by 3% on average, while Abbe numbers were about a quarter too high, and absorption near the edge was often only half the measured."}, "notes": ["The onsets share the error of HSE06's gap. In our tests on nine compounds of Cu with an early transition metal, HSE06 was usually too wide, by 0.3 eV on average, and in two such oxides of Ag it was within 0.25.", "Coordinates of k are in the reciprocal axes of the conventional cell.", "The remaining notes are on the crystal's structure and ground state.", "r²SCAN+rVV10 puts Cu's and Ag's filled d levels too high, so such a compound's gap is typically 0.6 to 1.1 eV too narrow, and can close."], "caution": "Some of these results are doubtful; see the notes after them.", "values": {"refractive_index_at_long_wavelengths": 3.88, "electronic_permittivity": 15.1, "refractive_index_at_589_nm": 3.39, "refractive_index_at_589_nm_by_polarisation": {"nearly perpendicular to the bc plane": 3.1, "at 36° from c": 3.54, "at 33° from b": 3.64}, "birefringence_at_long_wavelengths": 1.014, "birefringence_at_589_nm": 0.532, "abbe_number": null, "onset_of_direct_absorption_at_1_per_μm_eV": 0.73, "onset_above_band_gap_eV": 0.15, "onset_of_direct_absorption_at_10_per_μm_eV": 1.31, "direct_absorption_at_589_nm_per_μm": 34, "efficiency_of_an_ideal_solar_cell_0.5_μm_thick_by_direct_absorption_percent": 16.9}, "structure": {"cell": {"a": 3.3, "b": 7.033, "c": 8.332, "alpha": 89, "beta": 90, "gamma": 79.52}, "sites": [["Ag", "2i", -0.0307, 0.4498, 0.1946], ["Nb", "2i", 0.208, 0.105, 0.7836], ["S", "2i", 0.1996, 0.121, 0.3276], ["S", "2i", 0.3196, 0.8167, 0.995], ["S", "2i", 0.3742, 0.6738, 0.3459]], "relaxed_in": "r²SCAN+rVV10", "starting_structure": "a calculated one from the Alexandria database"}, "ground_state": {"method": "r²SCAN+rVV10", "program": "dft", "energy_above_hull_meV_per_atom": 63, "magnetic_order": "none"}, "notes_on_the_results": {"notes": ["Every transition is moved up by 0.37 eV, which makes the least direct gap 0.73 eV, as in HSE06. The band gap in HSE06 is 0.58 eV, and without phonons nothing is absorbed between the two.", "The transition across r²SCAN+rVV10's least direct gap, at a point near k = (0, −0.36, 0.31), is weak: its Kane energy 2|p|²/m is 0.71 eV, as a mean over polarisations. The first transition at that point whose mean Kane energy is 1 eV or more lies 2.93 eV higher.", "Some polarisation reaches 1 per μm at 0.73 eV, and at 1.15 eV all of them do, a spread of 0.42 eV. The first polarisation lies at 7° from a and the last at 22° from c, 89° apart.", "Up to 8 eV, the mean ε₂, smoothed by 0.1 eV, has peaks of 4.4 at 0.9 eV, 11 at 1.7 eV and 12 at 4.3 eV.", "Light of 589 nm lies above the direct gap, so the index there is the real part of a complex one, which we haven't tested and which can change fast with the wavelength. The mean index doesn't rise from 656 nm to 486, where it is 3.79 and 3.28, so it has no Abbe number.", "Sunlight (AM1.5G) offers 63.2 mA/cm² above the band gap of 0.58 eV, of which a film 500 nm thick on a mirror, with no reflection at its front, absorbs 58.5 by direct transitions. With only the radiative loss of a perfect absorber with that gap, a film's efficiency would be 16.9%. That is as uncertain as the absorption near the edge.", "The shift exceeds the gap that it corrects, so the strength of the absorption near the edge is uncertain. Local fields would lower the index and the absorption most for light polarised perpendicular to its layers. In our tests on four layered semiconductors, that index less the one within the layers was 0.2 to 0.6 too high, so a large birefringence may be half the real one, and a small one many times too small or of the wrong sign.", "The remaining notes are on the crystal's structure and ground state.", "The crystal lies 63 meV per atom above another structure of this formula, one built by analogy with a form of AgTaS₃, in space group Cmcm."]}, "run_times": {"this_property": ["HSE06 single point with band energies, 3 runs (10 atoms, 96 k-points): from 24 s (bands at 10 k-points) to 30 s (bands at 15 k-points) on 16 vCPUs (AMD EPYC), summing to 82 s.", "HSE06 single point (10 atoms, 96 k-points): 25 s on 16 vCPUs (AMD EPYC).", "r²SCAN+rVV10 single point with independent-particle optics (10 atoms, 176 k-points, 98 bands, k·p interpolation between the k-points): 30 s on 16 vCPUs (AMD EPYC).", "r²SCAN+rVV10 single point with independent-particle optics (10 atoms, 176 k-points, 1 k-point for the optics, 23 empty bands): 16 s on 16 vCPUs (AMD EPYC).", "Together these used 41 vCPU-minutes."]}}